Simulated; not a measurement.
{"formula": "CaCrB3O7", "space_group": "Cmme", "property": "phonon spectrum", "method": {"name": "harmonic phonons by finite displacements in r²SCAN+U", "program": "The DFT code for the forces and phonopy 4.13 for the interpolation, with our own scripts for the force constants and sums", "known_error": "In our tests of r²SCAN on magnetic insulators, mostly with a U, the highest optical frequency at Γ, without any longitudinal shift, was typically 1% from the measured one and at worst 35% (17 crystals), and the entropy, which lacks the spins' part, up to 22% too low (4)."}, "notes": ["The force constants are from frozen waves at 6 distinct wavevectors, on a superlattice that is at least 8 Å across.", "The LO–TO splitting is from Born charges and ε∞ found by perturbation theory with PBEsol+U, on the crystal as relaxed in PBEsol+U, with a U of 2.8 eV on Cr, so the longitudinal modes and the highest frequency are less sure than the rest.", "The optical frequencies at Γ are without the shift of the longitudinal modes.", "On a superlattice under 10 Å across the displacements may be off by 5% or more, since it has few of the long waves on which they rest.", "The sums over the modes are given whether or not the crystal survives to each temperature, and leave out anharmonicity, thermal expansion and the spins' part.", "An instability between the calculated wavevectors could be missed, as could a weak one to a uniform strain.", "The Debye temperature is that of a Debye spectrum with the same mean frequency, and can lie far from the usual one, which rests on the sound waves.", "The dispersion's lines are in the reciprocal axes of the conventional cell, and run from Γ up to the wave that doubles the primitive cell. A point with * is interpolated, which is least sure for the lowest branches, and can make a real mode imaginary. At ζ = 0 the longitudinal modes have their shift for that direction. On a superlattice under 10 Å across, a low mode with * can be off by half or more, as one was in our test of HfVGe.", "Wavevectors q are in the reciprocal axes of the conventional cell. After ≡ comes the shortest equivalent one.", "The remaining notes are on the crystal's structure and ground state.", "In our tests on oxides, the gap in r²SCAN with a U missed measured ones by 0.5 eV on average, and was about as often too wide as too narrow.", "r²SCAN+U can choose the wrong magnetic order, or give one to a crystal that really has none."], "caution": "The crystal's structure or ground state is in some doubt; see the notes after the results.", "values": {"has_imaginary_modes": false, "highest_frequency_cm-1": 1379, "optical_frequencies_at_gamma_cm-1": [104, 137, 144, 148, 174, 183, 217, 227, 248, 250, 254, 270, 313, 327, 331, 338, 345, 351, 361, 364, 402, 408, 413, 429, 437, 438, 490, 491, 499, 511, 518, 519, 544, 546, 591, 594, 607, 625, 632, 633, 666, 672, 716, 718, 727, 727, 736, 759, 769, 780, 794, 821, 840, 898, 899, 915, 943, 954, 962, 968, 981, 993, 1017, 1100, 1115, 1124, 1181, 1190, 1208], "highest_longitudinal_frequency_at_gamma_cm-1": 1362, "frequencies_at_zone_boundary_cm-1": {"q = (0, 0, 1/2)": [78, 132, 134, 141, 154, 158, 165, 205, 211, 217, 239, 244, 248, 255, 274, 285, 290, 300, 327, 362, 362, 380, 395, 397, 398, 415, 418, 425, 440, 448, 479, 490, 510, 528, 531, 564, 571, 593, 595, 601, 615, 632, 634, 675, 675, 707, 718, 718, 723, 758, 759, 772, 783, 786, 834, 835, 892, 892, 902, 923, 925, 975, 975, 982, 1003, 1019, 1102, 1118, 1139, 1198, 1218, 1379], "q = (1, 0, 0) ≡ (0, 1, 0)": [97, 99, 127, 138, 139, 167, 197, 198, 208, 224, 227, 248, 258, 269, 270, 298, 306, 323, 325, 352, 381, 390, 392, 400, 403, 409, 419, 463, 464, 466, 474, 490, 493, 512, 515, 525, 565, 593, 605, 609, 613, 615, 635, 645, 660, 692, 697, 715, 744, 753, 759, 770, 790, 814, 814, 837, 913, 956, 961, 965, 965, 969, 973, 983, 1034, 1079, 1087, 1092, 1146, 1189, 1189, 1190], "q = (1, 0, 1/2) ≡ (0, 1, 1/2)": [107, 137, 156, 161, 173, 182, 201, 222, 224, 228, 233, 265, 278, 284, 290, 301, 304, 308, 311, 352, 352, 359, 367, 388, 398, 414, 415, 439, 448, 463, 471, 480, 483, 502, 548, 548, 580, 598, 609, 612, 613, 624, 637, 649, 654, 691, 697, 706, 732, 746, 751, 766, 776, 817, 818, 820, 920, 924, 933, 934, 955, 971, 978, 979, 1024, 1043, 1069, 1077, 1133, 1246, 1269, 1272], "q = (1/2, 1/2, 0)": [119, 119, 124, 124, 164, 164, 172, 172, 201, 201, 219, 219, 257, 257, 270, 270, 324, 324, 360, 360, 363, 363, 387, 387, 420, 420, 439, 439, 454, 454, 494, 494, 504, 504, 531, 531, 573, 573, 604, 604, 616, 616, 647, 647, 696, 696, 714, 714, 754, 754, 790, 790, 796, 796, 821, 821, 911, 911, 938, 938, 972, 972, 994, 994, 1031, 1031, 1108, 1108, 1164, 1164, 1194, 1194], "q = (1/2, 1/2, 1/2)": [131, 131, 144, 144, 174, 174, 199, 199, 234, 234, 248, 248, 261, 261, 270, 270, 300, 300, 336, 336, 356, 356, 398, 398, 404, 404, 429, 429, 450, 450, 478, 478, 516, 516, 545, 545, 565, 565, 605, 605, 622, 622, 659, 659, 690, 690, 697, 697, 744, 744, 775, 775, 794, 794, 816, 816, 896, 896, 920, 920, 964, 964, 978, 978, 1020, 1020, 1096, 1096, 1167, 1167, 1296, 1296]}, "dispersion_cm-1": {"(ζ, 0, 0)": {"ζ = 0": [0, 0, 0, 131, 137, 144, 148, 174, 194, 217, 227, 250, 254, 270, 272, 313, 331, 335, 338, 345, 351, 361, 364, 402, 408, 414, 429, 437, 438, 490, 491, 499, 512, 518, 519, 544, 546, 591, 594, 607, 632, 633, 641, 666, 672, 716, 718, 727, 736, 759, 769, 780, 794, 821, 840, 859, 898, 899, 915, 943, 954, 962, 981, 993, 1017, 1043, 1100, 1115, 1124, 1181, 1190, 1208], "ζ = 1/2*": [95, 105, 134, 140, 163, 163, 175, 179, 182, 200, 216, 231, 261, 267, 276, 284, 316, 326, 329, 349, 366, 372, 379, 407, 421, 425, 426, 441, 457, 464, 468, 479, 512, 520, 521, 536, 576, 591, 596, 605, 612, 637, 644, 652, 659, 697, 702, 743, 746, 764, 777, 792, 797, 800, 823, 824, 906, 925, 928, 944, 960, 969, 982, 999, 1019, 1075, 1092, 1105, 1134, 1187, 1190, 1197], "ζ = 1": [97, 99, 127, 138, 139, 167, 197, 198, 208, 224, 227, 248, 258, 269, 270, 298, 306, 323, 325, 352, 381, 390, 392, 400, 403, 409, 419, 463, 464, 466, 474, 490, 493, 512, 515, 525, 565, 593, 605, 609, 613, 615, 635, 645, 660, 692, 697, 715, 744, 753, 759, 770, 790, 814, 814, 837, 913, 956, 961, 965, 965, 969, 973, 983, 1034, 1079, 1087, 1092, 1146, 1189, 1189, 1190]}, "(0, ζ, 0)": {"ζ = 0": [0, 0, 0, 104, 137, 144, 148, 183, 217, 227, 229, 247, 250, 254, 270, 313, 327, 331, 338, 345, 351, 362, 364, 402, 408, 413, 429, 437, 444, 490, 491, 499, 511, 518, 519, 544, 546, 591, 594, 607, 625, 633, 637, 666, 672, 716, 727, 727, 736, 759, 769, 778, 780, 796, 821, 840, 898, 915, 943, 954, 962, 968, 981, 993, 1008, 1017, 1100, 1115, 1177, 1181, 1190, 1208], "ζ = 1/2*": [67, 79, 102, 138, 146, 148, 175, 201, 206, 222, 226, 232, 245, 256, 259, 301, 314, 338, 347, 357, 359, 367, 388, 391, 401, 413, 421, 429, 489, 491, 495, 500, 501, 513, 516, 522, 550, 570, 596, 600, 617, 626, 634, 680, 683, 687, 721, 722, 740, 746, 766, 775, 783, 790, 831, 833, 914, 922, 959, 960, 961, 970, 989, 1000, 1012, 1021, 1097, 1119, 1159, 1183, 1191, 1201], "ζ = 1": [97, 99, 127, 138, 139, 167, 197, 198, 208, 224, 227, 248, 258, 269, 270, 298, 306, 323, 325, 352, 381, 390, 392, 400, 403, 409, 419, 463, 464, 466, 474, 490, 493, 512, 515, 525, 565, 593, 605, 609, 613, 615, 635, 645, 660, 692, 697, 715, 744, 753, 759, 770, 790, 814, 814, 837, 913, 956, 961, 965, 965, 969, 973, 983, 1034, 1079, 1087, 1092, 1146, 1189, 1189, 1190]}, "(0, 0, ζ)": {"ζ = 0": [0, 0, 0, 104, 137, 148, 156, 174, 183, 220, 227, 247, 250, 254, 271, 313, 327, 331, 338, 345, 351, 361, 364, 402, 413, 428, 429, 438, 473, 490, 491, 499, 511, 519, 527, 546, 579, 591, 594, 607, 625, 632, 633, 666, 672, 716, 718, 727, 727, 736, 760, 769, 780, 794, 821, 840, 898, 899, 915, 943, 954, 962, 968, 993, 998, 1017, 1100, 1115, 1124, 1181, 1190, 1362], "ζ = 1/4*": [84, 103, 111, 130, 135, 152, 174, 190, 201, 211, 228, 243, 245, 247, 255, 301, 302, 309, 328, 344, 380, 382, 384, 408, 409, 410, 420, 434, 439, 482, 486, 508, 512, 515, 520, 561, 571, 592, 598, 602, 624, 629, 633, 671, 674, 696, 722, 725, 728, 748, 759, 770, 783, 788, 825, 841, 894, 900, 905, 930, 933, 973, 977, 985, 997, 1021, 1103, 1124, 1139, 1175, 1206, 1371], "ζ = 1/2": [78, 132, 134, 141, 154, 158, 165, 205, 211, 217, 239, 244, 248, 255, 274, 285, 290, 300, 327, 362, 362, 380, 395, 397, 398, 415, 418, 425, 440, 448, 479, 490, 510, 528, 531, 564, 571, 593, 595, 601, 615, 632, 634, 675, 675, 707, 718, 718, 723, 758, 759, 772, 783, 786, 834, 835, 892, 892, 902, 923, 925, 975, 975, 982, 1003, 1019, 1102, 1118, 1139, 1198, 1218, 1379]}}, "density_of_states": {"bin_width_cm-1": 100, "percent_of_modes": [1, 10, 12, 10, 12, 9, 11, 10, 4, 11, 4, 4, 2, 1]}, "mean_frequency_cm-1": 587, "mean_frequency_by_element_cm-1": {"Ca": 170, "Cr": 340, "B": 835, "O": 576}, "debye_temperature_of_the_mean_frequency_K": 1126, "widest_gap_cm-1": 19, "branch_groups": [{"branches": 56, "range_cm-1": [0, 859], "kinetic_energy_percent": {"O": 65, "B": 14, "Ca": 11, "Cr": 11}}, {"branches": 16, "range_cm-1": [878, 1379], "kinetic_energy_percent": {"B": 63, "O": 37}}], "zero_point_energy_meV_per_atom": 109.2, "vibrational_free_energy_meV_per_atom": {"50 K": 109, "100 K": 109, "200 K": 105, "298 K": 96, "600 K": 42, "1000 K": -79}, "vibrational_entropy_J_per_K_mol_atoms": {"50 K": 0.3, "100 K": 1.8, "200 K": 6.1, "298 K": 10.8, "600 K": 23.1, "1000 K": 34.4}, "isochoric_heat_capacity_J_per_K_mol_atoms": {"50 K": 0.9, "100 K": 3.7, "200 K": 9.5, "298 K": 14.0, "600 K": 20.7, "1000 K": 23.2}, "isochoric_specific_heat_at_298_K_J_per_g_K": 0.708, "mean_on_site_force_constant_N_per_m": {"Ca": 83, "Cr": 430, "B": 497, "O": 375}, "rms_displacement_along_one_axis_at_298_K_Å": {"Ca": 0.092, "Cr": 0.051, "B": 0.059, "O": 0.063}, "rms_displacement_along_one_axis_at_0_K_Å": {"Ca": 0.052, "Cr": 0.034, "B": 0.049, "O": 0.049}, "rms_displacement_by_axis_at_298_K_Å": {"Ca": {"a": 0.093, "b": 0.093, "c": 0.09}, "Cr": {"a": 0.056, "b": 0.049, "c": 0.047}, "B": {"a": 0.063, "b": 0.057, "c": 0.057}, "O": {"a": 0.071, "b": 0.06, "c": 0.058}}}, "structure": {"cell": {"a": 7.925, "b": 11.839, "c": 4.483}, "sites": [["Ca", "4e", 0.25, 0.25, 0], ["Cr", "4c", 0, 0, 0], ["B", "4b", 0.25, 0, 0.5], ["B", "8m", 0, 0.1386, 0.4568], ["O", "4g", 0, 0.25, 0.3229], ["O", "8m", 0, 0.1373, 0.7671], ["O", "16o", 0.1476, 0.0742, 0.3075]], "relaxed_in": "r²SCAN+U (U = 1 eV on Cr)", "starting_structure": "a guess, made by putting other elements into another crystal's structure, and relaxing or resizing it with learned potentials"}, "ground_state": {"method": "r²SCAN+U", "program": "dft", "energy_above_hull_meV_per_atom": 0, "magnetic_order": "ferromagnetic", "kind_of_order_is_decided_in_this_method": false}, "notes_on_the_results": {"notes": ["The zone's boundary is listed only where a wave doubles the cell. The softest mode there has 58% of its kinetic energy on Ca and 36% on O, and moves the atoms mostly along a.", "The forces are those of its calculated ferromagnetic order at 0 K.", "The remaining notes are on the crystal's structure and ground state.", "The magnetic order is undecided, since the lowest states are too close to rank with confidence.", "The gap depends on the order: in r²SCAN+U and on the same k-points, another state, with opposed spins and no net moment, has a gap that is 0.41 eV wider."]}, "run_times": {"this_property": ["r²SCAN+U single point, 99 runs (spin-polarised): from 13 s (24 atoms, 96 k-points) to 54 s (48 atoms, 48 k-points) on 16 vCPUs (AMD EPYC), summing to 62 min.", "PBEsol+U single point (24 atoms, 54 k-points, spin-polarised): 13 s on 4 vCPUs (AMD EPYC).", "PBEsol+U single point (24 atoms, 224 k-points, spin-polarised): 12 s on 16 vCPUs (AMD EPYC).", "PBEsol+U relaxation (24 atoms, 54 k-points, spin-polarised, 6 steps): 10 s on 16 vCPUs (AMD EPYC).", "PBEsol+U single point with band energies, 2 runs (24 atoms, 224 k-points, spin-polarised): 16 s (bands at 17 k-points) and 18 s (bands at 71 k-points) on 16 vCPUs (AMD EPYC).", "PBEsol+U DFPT permittivity and Born charges with their ground state (24 atoms, 72 k-points, further k-points of its own for the field's response, spin-polarised): 41 s on 16 vCPUs (AMD EPYC).", "phonopy, phonon spectrum and thermal properties from given force constants (24 atoms): 12 s on 4 vCPUs (Intel Xeon).", "phonopy, phonon density of states from given force constants (24 atoms): 4 s on 4 vCPUs (Intel Xeon).", "phonopy, phonon dispersion from given force constants (24 atoms): 2 s on 4 vCPUs (Intel Xeon).", "Together these used 17 vCPU-hours."]}}